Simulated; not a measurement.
{"formula": "Ta2Pt3Se8", "space_group": "Pbam", "property": "point defect", "of": {"defect": "Se vacancy", "site": ["Se", "4h", 0.0667, 0.3747, 0.5]}, "method": {"name": "r²SCAN supercell at one k-point, searched from several starting structures in PBEsol, corrected for its size, and set against HSE06's band edges", "program": "VASP 6.6.1, with our DFT code for the band edges and the permittivity, and pydefect 0.10.1 for the correction", "known_error": "Seven anion vacancies' levels were 0.6 eV from measured ones on average; formation energies were 0.5 eV off for Schottky and Frenkel pairs, nearly all in halides, and a like calculation of neutral oxygen vacancies was 0.8 eV off."}, "caution": "Some of these results are doubtful; see the notes after them.", "structure": {"cell": {"a": 11.07, "b": 15.297, "c": 3.587}, "sites": [["Pt", "2a", 0, 0, 0], ["Pt", "4g", 0.1441, 0.2778, 0], ["Ta", "4h", 0.2006, 0.8749, 0.5], ["Se", "4g", 0.0308, 0.8418, 0], ["Se", "4g", 0.2216, 0.9996, 0], ["Se", "4h", 0.0667, 0.3747, 0.5], ["Se", "4h", 0.2347, 0.7085, 0.5]], "relaxed_in": "r²SCAN", "starting_structure": "a calculated one from the Materials Project"}, "values": {"host_band_gap_eV": 1.17, "stable_charges": [0], "transition_levels": [], "formation_energy_with_fermi_level_at_valence_band_top_eV": {"0": 1.64, "-1": 3.07}, "formation_energy_with_fermi_level_in_mid_gap_eV": 1.64, "growth_for_these_energies": {"favours_the_defect": "most", "chemical_potentials_from_elements_at_0_K_eV": {"Se": -0.61}, "in_equilibrium_with": ["solid TaPt₃ from the Materials Project", "solid TaSe₂ from the Materials Project"]}, "opposite_growth": {"chemical_potentials_from_elements_at_0_K_eV": {"Se": -0.15}, "in_equilibrium_with": ["solid PtSe₂ from the Materials Project", "solid Ta₂PtSe₆ (structure by analogy)"], "adds_to_formation_energy_eV": 0.46}}, "ground_state": {"method": "r²SCAN", "program": "our DFT code", "energy_above_hull_meV_per_atom": 0, "magnetic_order": "none"}, "notes_on_the_results": {"notes": ["Charges from +2 to −2 were calculated, in a supercell of 78 atoms whose images lie 10.8 Å apart. There, at one mean-value k-point, away from Γ, VASP relaxed eleven defect structures with PBEsol, and then, with r²SCAN, the best at each charge that the defect held. A relaxation stops, often at its first step in the second functional, once it is predicted to gain under 4 meV more in the first or 8 meV in the second, and that gain is counted. One that runs out of steps may have up to 50 meV left. The size correction (after Kumagai and Oba) uses a static permittivity of 11.7 to 18.6 by axis. Of three sites it is on the one that is lowest at a charge of +2, by 0.18 and 0.89 eV in PBEsol. Its other charges were started only there, and on another site its levels may differ. Of the four sites that Se has, only three were calculated.", "Aligned by the mean electrostatic potential, HSE06's valence-band top lies 0.25 eV below r²SCAN's, and its conduction-band bottom 0.06 eV above r²SCAN's, whose gap is 0.86 eV with the supercell's settings. These values leave out spin–orbit coupling, which narrows the ground state's gap by 0.05 eV. Unless it is said below, a deep level stays put while those edges move, so its depth changes by that edge's shift.", "The defect is neutral at every Fermi level, with no level in the gap. No negative state was found to be stable in the gap (though the crossing (0/−1) lies only 0.26 eV inside the conduction band).", "At a charge of 0, its 2 nearest Pt (at first 2.48 Å away) move about 0.05 Å inwards, and its nearest Ta (at first 2.58 Å away) moves about 0.1 Å outwards.", "At a charge of −1, where it isn't stable, the last carriers may be the band's own, which only so small a cell holds near the defect.", "The remaining notes are on the crystal's structure and ground state.", "At its size, the gap in r²SCAN is typically 20 to 40% too narrow, by our tests, and can be under half the real one."]}, "run_times": {"this_property": ["Our DFT code, r²SCAN single point (26 atoms, 20 k-points): 24 s on 4 vCPUs (AMD EPYC).", "Our DFT code, HSE06 single point with band energies (26 atoms, 24 k-points, bands at 2 k-points): 5.2 min on 32 vCPUs (AMD EPYC).", "Our DFT code, HSE06 single point (26 atoms, 24 k-points): 4.2 min on 32 vCPUs (AMD EPYC).", "Our DFT code, r²SCAN single point with band energies (26 atoms, 32 k-points, bands at 4 k-points): 42 s on 4 vCPUs (AMD EPYC).", "Our DFT code, r²SCAN DFPT Γ-point phonons, permittivity and Born charges with their ground state (26 atoms, 40 k-points, further k-points of its own for the field's response): 15 s on one H100 GPU.", "pydefect, finite-size charge corrections, 11 runs: 2 to 4 s each on 4 vCPUs, summing to 28 s.", "Its runs, timed or not, include those on the perfect crystal, and any on an element, but not those behind its hull of competing phases."]}}